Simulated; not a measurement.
{"formula": "LaNiSb", "space_group": "F-43m", "property": "surface energy and band edges", "of": {"face": "(1 0 0)", "termination": "half a plane of Ni, with LaSb at 1.65 Å beneath it as cut"}, "method": {"name": "r²SCAN on a slab, with HSE06 for the band edges that are marked so", "program": "dft", "known_error": "In our tests on ten faces, ionisation energies were on average 0.4 eV off in HSE06 and 0.8 in r²SCAN, and up to 1.1 and 1.7 too low (MgO), and seven faces' affinities 0.3 and 0.4 eV off on average, and up to 0.9 and 1.2; the surface energy is untested."}, "notes": ["The slab has no spin, so any moment that Ni would take up at the face is left out.", "The band edges are the crystal's own, and leave out the face's states in the gap.", "The cut leaves half of one plane on each side, and a face that ends in a whole plane can have very different values.", "The cut breaks 9.2 La–Ni (2.86 Å), 9.2 La–Sb (3.30 Å) and 9.2 Ni–Sb (2.86 Å) bonds per nm², for the two new faces together.", "The slab is bare and stoichiometric. A learned potential (PET-OMat) chose its cut and starting positions, from which r²SCAN relaxed it, with its middle held. A reconstruction may have been missed.", "The values leave out spin–orbit coupling."], "caution": "The crystal's structure or ground state is in some doubt; see the notes after the results.", "structure": {"cell": {"a": 6.603}, "sites": [["La", "4a", 0, 0, 0], ["Ni", "4c", 0.25, 0.25, 0.25], ["Sb", "4b", 0.5, 0.5, 0.5]], "relaxed_in": "r²SCAN", "starting_structure": "a calculated one from the Open Quantum Materials Database", "slab": {"atoms": 42, "thickness_A": 23.1, "surface_cell": {"a": 6.6, "b": 6.6, "gamma": 90.0}}}, "values": {"surface_energy_J_per_m2": 0.85, "ionisation_energy_eV": 3.64, "electron_affinity_eV": 3.07, "ionisation_energy_hse06_eV": 3.71, "electron_affinity_hse06_eV": 3.03, "gap_at_face_eV": 0.18, "filled_surface_states_above_valence_top_eV": 0.25, "empty_surface_states_below_conduction_bottom_eV": 0.14, "tensile_surface_stress_averaged_over_directions_N_per_m": -0.3, "outer_atoms_move_out_from_slab_middle_A": {"Ni": -0.85}}, "ground_state": {"method": "r²SCAN", "program": "dft", "energy_above_hull_meV_per_atom": 88, "magnetic_order": "none"}, "notes_on_the_results": {"notes": ["Another cut of this face gives 0.89 J/m², as the mean of its two sides.", "The remaining notes are on the crystal's structure and ground state.", "Another structure of this formula, one from the Materials Project in space group P6_3/mmc, lies 33 meV per atom below the crystal.", "Without spin–orbit coupling, a narrow gap in r²SCAN of a compound of Sb, Te, Hg or Tl can be too wide as well as too narrow."]}, "run_times": {"this_property": ["The learned potential PET-OMat, first guess at the structure, which DFT may not use (3 atoms): 8 s on 4 vCPUs (AMD EPYC).", "The learned potential PET-OMat, screening and relaxations of candidate slabs, 3 runs (at most 128 atoms): from 25 s (1 face) to 77 s (8 faces) on 16 vCPUs, summing to 2.3 min.", "r²SCAN single point, 19 runs: from 7 s (3 atoms, 450 k-points) to 94 s (6 atoms, 1,428 k-points) on 4 vCPUs, summing to 8.9 min.", "r²SCAN single point, 12 runs (cell with vacuum): from 18 s (30 atoms, 30 k-points) to 3.5 min (36 atoms, 84 k-points) on 16 vCPUs, summing to 10 min.", "r²SCAN relaxation in a fixed cell, 10 runs (cell with vacuum): from 20 s (15 atoms, 25 k-points, 5 steps) to 67 s (30 atoms, 16 k-points, 5 steps) on 16 vCPUs, summing to 5.8 min.", "r²SCAN relaxation in a fixed cell (12 atoms, 25 k-points, cell with vacuum, 6 steps): 18 s on 4 vCPUs (AMD EPYC).", "r²SCAN single point with band energies, 4 runs (cell with vacuum): from 34 s (21 atoms, 36 k-points, bands at 28 k-points) to 2.1 min (36 atoms, 24 k-points, bands at 22 k-points) on 16 vCPUs, summing to 4.0 min.", "r²SCAN single point with band energies (3 atoms, 6×6×6 k-mesh, bands at 1 k-point): 6 s on 4 vCPUs (Intel Xeon).", "HSE06 single point with band energies (3 atoms, 6×6×6 k-mesh, bands at 2 k-points): 7 s on 16 vCPUs (AMD EPYC).", "HSE06 single point, 5 runs (cell with vacuum): from 42 s (15 atoms, 16 k-points) to 2.4 min (30 atoms, 9 k-points) on 16 vCPUs, summing to 6.1 min.", "Together these used 8.3 vCPU-hours.", "These runs were for 6 cuts of its faces together."]}}